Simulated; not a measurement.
{"material": "amorphous Ti₅₆Zr₄₄ oxide", "family": "amorphous high-κ oxides", "design": {"base": "Zr", "second": "Ti", "second_percent": 56, "third": null, "third_percent": 0, "fourth": null, "fourth_percent": 0, "nitrogen": 0}, "nominal_atomic_percent": {"O": 66.67, "Ti": 18.67, "Zr": 14.67}, "method": "The learned potential PET-MAD-S 1.6 cooled 6 melts of about 102 atoms (starting temperature 3400 to 4200 K) at 76 to 92 K/ps, with its pressure corrected to DFT's, to 45% of their starting temperature, and then to 300 K in a few ps. r²SCAN+rVV10 then relaxed each glass's atoms and volume at 0 K. Springs kept the hot anions from pairing. So fast a quench leaves more disorder than a real glass has, and the composition may really crystallise or unmix. VASP then calculated the cells in r²SCAN+rVV10 at one k-point, without spin. A cell counts as relaxed if no force is over 0.15 eV/Å. A learned potential proposes how the ions follow a strain or a field, and directions in which it slides are pinned. That can leave one cell's modulus a fifth too high. The moduli are Voigt's averages, an upper bound. Neighbours are counted within 1.32 times the cation's usual distance to its three nearest anions, and their means are over the cations. The mean bond length averages each kind of bond's median. The formation energy is from the elements' crystals and molecules, whose runs had their own cutoff and k-meshes, with no correction. The electrons' responses are plain r²SCAN's. The spectrum is of independent electrons on a finer mesh, with the empty bands raised by HSE06's shift. Tauc's line is fitted where α is 30,000 to 200,000 per cm, and no gap is given where it ends well below the cells' lowest transitions. The index is at 633 nm, from ε∞ in a finite field, with that spectrum's dispersion.", "check_against_measurements": {"summary": "Against measurements on dense films and bulk glasses of oxides and oxynitrides, this method's mean error, and its root-mean-square error in a change, were: density 1% low and 5% (45 cases); Young's modulus 18% low and 21% (29 cases); index 1% high and 3% (34 cases); dielectric constant κ 3% low and 37% (76 cases); Tauc gap 13% low and 23% (31 cases, and 1 with no value). Over amorphous materials of all sorts, they were 1% high and 2% for 50 bond lengths, and 1% high and 13% for 53 coordination numbers. No formation energy or thermal conductivity was compared.", "properties": {"density": {"bar": "met", "least_change_taken_as_resolved": "12%"}, "Young's modulus": {"bar": "missed, with an error in a change of 21% (23% among films), against a bar of 11% and 64% for predicting no change", "least_change_taken_as_resolved": "26%"}, "refractive index": {"bar": "missed, with an error in a change of 4.1% among films, against a bar of 3.5% and 19% for predicting no change", "least_change_taken_as_resolved": "7%"}, "dielectric constant κ": {"bar": "missed, with an error in a change of 37% (45% among films), against a bar of 15% and 90% for predicting no change", "least_change_taken_as_resolved": "57%"}, "Tauc gap": {"bar": "missed, with an error in a change of 23%, against a bar of 9% and 39% for predicting no change", "least_change_taken_as_resolved": "26%"}, "mean bond length": {"bar": "missed, with an error in a change of 2.7% among films, against a bar of 2% and 22% for predicting no change", "least_change_taken_as_resolved": "4%"}, "mean coordination number": {"bar": "missed, with an error in a change of 13% (15% among films), against a bar of 10% and 69% for predicting no change", "least_change_taken_as_resolved": "17%"}}}, "known_limit": "In the comparison with measurements, five of nine films with much La or Zr had a calculated κ of 1.6 to 1.8 times the measured one, though two of LaLuO₃ had a third too little. So a rise in κ that comes from adding either may not be real.", "density_g_per_cm3": {"mean": 4.766, "standard_error": 0.022, "cells": 6}, "youngs_modulus_gpa": {"mean": 145.169, "standard_error": 4.861, "cells": 6}, "refractive_index": {"mean": 2.351, "standard_error": 0.011, "cells": 4}, "static_dielectric_constant": {"mean": 28.199, "standard_error": 1.14, "cells": 4}, "tauc_gap_ev": {"mean": 4.119, "standard_error": 0.045, "cells": 4}, "mean_coordination": {"mean": 6.275, "standard_error": 0.036, "cells": 6}, "mean_bond_length_angstrom": {"mean": 2.044, "standard_error": 0.003, "cells": 6}, "formation_energy_ev_per_atom": {"mean": -3.466, "standard_error": 0.003, "cells": 6}, "reuss_lower_bound_on_youngs_modulus_gpa": 130.074, "neighbours": {"O": {"Ti": {"number": 1.598, "median_distance_angstrom": 1.937}, "Zr": {"number": 1.539, "median_distance_angstrom": 2.155}}, "Ti": {"O": {"number": 5.719, "median_distance_angstrom": 1.937}}, "Zr": {"O": {"number": 6.978, "median_distance_angstrom": 2.155}}}, "spectrum": {"note": "Near and below the gap it includes the defect states that so fast a quench leaves.", "photon_energy_ev": [3.1, 3.6, 4.1, 4.6, 5.1, 5.6, 6.1, 6.6, 7.1], "epsilon_2": [0.0, 0.0, 0.035, 0.784, 2.934, 4.907, 5.773, 5.804, 5.814]}, "notes_on_the_results": {"remarks": ["HSE06's highest filled and lowest empty levels at Γ, which may be a defect's, lie 3.91, 4.06, 4.31, 4.06 eV apart in the cells. It puts the six levels on each side of the gap 1.19 eV further apart, on average, than r²SCAN does.", "Tauc's line is fitted to the cells' mean r²SCAN spectrum of independent electrons, raised by that much, where α is 30,000 to 200,000 cm⁻¹. α first reaches 10,000 cm⁻¹ at 4.30 eV and 100,000 cm⁻¹ at 4.75 eV.", "The cells' own indices are 2.377, 2.326, 2.357, 2.345, and those cells' mean density is 4.780 g/cm³."]}, "run_times": ["melt and quench on the learned potential PET-MAD-S 1.6 (with VASP's single points, to correct its pressure), 6 runs (102 atoms): 11,440 to 12,103 s each on 4 vCPUs (AMD EPYC).", "r²SCAN+rVV10 relaxation in VASP, 6 runs (102 atoms): 430 to 1,301 s each on 16 vCPUs (AMD EPYC, Intel Xeon).", "r²SCAN response to a field in VASP, 4 runs (102 atoms): 1,087 to 2,893 s each on 16 vCPUs (AMD EPYC, Intel Xeon).", "r²SCAN+rVV10 force constants in VASP, 4 runs (102 atoms): 555 to 1,235 s each on 16 vCPUs (AMD EPYC, Intel Xeon).", "r²SCAN+rVV10 elastic constants in VASP, 6 runs (102 atoms): 1,015 to 4,184 s each on 16 vCPUs (AMD EPYC, Intel Xeon).", "HSE06 levels in VASP, 4 runs (102 atoms): 229 to 415 s each on 16 vCPUs (AMD EPYC, Intel Xeon).", "r²SCAN optical spectrum in VASP, 4 runs (102 atoms): 701 to 1,091 s each on 16 vCPUs (AMD EPYC, Intel Xeon)."]}